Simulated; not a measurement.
{"step": "Ir(C2H4)2(acac)* + O* → Ir(C2H4)2* + CH3C(O)2CHC(CH3)O*", "abbreviations": {"acac": "acetylacetonate, C5H7O2"}, "face": "Ir(111)", "about": "Part of a network of reactions for the thermal atomic layer deposition of Ir on itself. The slab was cut from the crystal at rev-vdW-DF2's lattice (a = 3.859 Å), and is 11.1 Å thick, with its lowest 67% of atoms held. In rev-vdW-DF2's tests of this slab with Cl, CO and an adatom, a finer k-mesh than the energies' moved an energy of adsorption by up to 0.02 eV (1.0%), a wider cell (where the site was the same) by 0.05 eV (2.3%), and more held layers by 0.06 eV (2.9%), where the percentages are of those energies' mean size.", "method": "Plane-wave PAW DFT in our DFT code. rev-vdW-DF2 made the structures and vibrations, from starts that learned potentials proposed, and r²SCAN+rVV10, optB88-vdW and RPBE are single points on those structures. optB88-vdW is close kin to rev-vdW-DF2, so their agreement shows little, and RPBE has no dispersion, so it binds large fragments too weakly. A star marks what is adsorbed. Each fragment is alone in its cell on a clean face, where a film that grows is crowded and rough. Energies are electronic, with no zero-point energy unless they say so. The slab is Ir150, with its lowest 100 atoms held, in a cell of 1.61 nm² by 30 Å, with a dipole correction. Its k-mesh is 2×2 shifted for structures and 3×3 shifted for energies, which are extrapolated from a Gaussian smearing of 0.2 eV. Each energy had a search for lower electronic states. rev-vdW-DF2's also tested for a magnet, and the other methods have spin only where it found one. Reactants and products are each at their lowest found, and apart, from runs that aren't among those timed here. For a metal complex that any cycle doses, a whole silane, H2, O2, O3 and N2O, that is only among the forms in which it lands from the gas.", "search": "The learned potential PET-MAD began 64 scans, and refined the lowest. Another learned potential climbed from 32 copies of the lowest tops.", "known_errors": ["Against 9 binding energies of H, O and small molecules on Ru, Rh and Ir, derived from measurements, the mean absolute error was 0.33 eV (29% of the mean size) in rev-vdW-DF2, 0.49 (43%) in r²SCAN+rVV10, 0.33 (29%) in optB88-vdW and 0.29 (25%) in RPBE. In rev-vdW-DF2, all of them were too strong. RPBE's error is mostly that of NH₃ and two alkanes, which it binds too weakly or not at all. In rev-vdW-DF2, 7 differences between them of over 0.2 eV (0.61 on average) were 25% off, and 100% had the right sign. So rev-vdW-DF2 missed our pass mark (0.2 eV and 25%, with differences under 50% off and 85% right in sign). Trends between faces are barely tested. No measured case had a halogen, a precursor or a large ligand, or was on Mo or a compound.", "In all 26 whole reactions that were checked against tabulated enthalpies (of metal halides, carbonyls and RuO₄), all four methods put the way from the gaseous precursor to the film too far uphill, by a mean 1.6 to 1.9 eV a molecule (47% to 57% of the mean size). Their spread doesn't show this error, and how it's shared among the steps is unknown.", "A random 162 steps were searched again on PET-MAD alone, about three times as hard and from another seed. In rev-vdW-DF2 its top was over 0.1 eV lower (about 14% of a typical barrier) in 24, and that much higher in 11. Only 10 of the lower ones were converged saddles that lead to the products, and those were at most 0.5 eV lower.", "As a test of the program alone, VASP made r²SCAN+rVV10 single points on the same structures for 1099 steps of smaller fragments without spin. Its barriers differed from our DFT code's by a mean 0.004 eV (0.6% of their mean size), and by at most 0.03."], "outcome": "Its barrier is unknown, which doesn't show that the step is slow. DFT converged no saddle on the lowest proposed path, and gave no sound estimate of its top.", "reaction_energy_eV": {"rev-vdW-DF2": -0.35, "r²SCAN+rVV10": -0.46, "optB88-vdW": -0.28, "RPBE": -0.69, "range": "0.41 eV, 92% of their mean size (0.18 eV without RPBE)", "signs": "agree"}, "notes": ["Whatever has over nine atoms other than H is in a wider cell than the rest. Each energy is taken against its own cell's clean slab."], "run_times": ["a search for a fragment's poses with the learned potential PET-MAD (177 atoms): 3,212 s on 16 vCPUs (AMD EPYC).", "a search for a step's saddles with the learned potential PET-MAD (178 atoms): 8,814 s on 16 vCPUs (AMD EPYC).", "rev-vdW-DF2 search for a saddle and its ends in our DFT code, with the learned potential PET-MAD choosing the steps (178 atoms): 18,888 s on 16 vCPUs (AMD EPYC).", "rev-vdW-DF2 relaxation of a slab in our DFT code (150 atoms): 177 s on 16 vCPUs (AMD EPYC).", "a run of our DFT code that needed more memory (150 atoms): 260 s on 16 vCPUs (AMD EPYC).", "rev-vdW-DF2 single point on a slab in our DFT code, with a search for lower electronic states (150 atoms): 962 s on 32 vCPUs (AMD EPYC).", "r²SCAN+rVV10 single point on a slab in our DFT code, with a search for lower electronic states (150 atoms): 475 s on 16 vCPUs (AMD EPYC).", "optB88-vdW single point on a slab in our DFT code, with a search for lower electronic states (150 atoms): 189 s on 16 vCPUs (AMD EPYC).", "RPBE single point on a slab in our DFT code, with a search for lower electronic states (150 atoms): 123 s on 16 vCPUs (AMD EPYC).", "rev-vdW-DF2 single point on a slab in our DFT code, with a search for lower electronic states (150 atoms): 111 s on 16 vCPUs (AMD EPYC).", "searches for saddles and their ends with a learned potential, and not DFT (178 atoms): 32 s on one shared H100.", "rev-vdW-DF2 relaxation of a held top in our DFT code, with the learned potential PET-MAD choosing the steps (178 atoms): 292 s on 16 vCPUs (AMD EPYC)."]}